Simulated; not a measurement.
{"material": "amorphous Ti₅₃Hf₃₈Nb₉ oxide", "family": "optical oxide films and glasses", "design": {"base": "Ti", "second": "Nb", "second_percent": 9, "third": "Hf", "third_percent": 38, "fourth": null, "fourth_percent": 0}, "nominal_atomic_percent": {"Hf": 12.48, "Nb": 2.96, "O": 67.16, "Ti": 17.41}, "method": "One cell of this glass, which learned potentials quenched from the melt and DFT then relaxed. One cell's values scatter about the glass's. Springs kept the hot anions from pairing. So fast a quench leaves more disorder than a real glass has, and the composition may really crystallise or unmix. VASP then calculated the cells in r²SCAN+rVV10 at one k-point, without spin. A cell counts as relaxed if no force is over 0.15 eV/Å. A learned potential proposes how the ions follow a strain or a field, and directions in which it slides are pinned. That can leave one cell's modulus a fifth too high. The moduli are Voigt's averages, an upper bound. Neighbours are counted within 1.32 times the cation's usual distance to its three nearest anions, and their means are over the cations. The mean bond length averages each kind of bond's median. The formation energy is from the elements' crystals and molecules, whose runs had their own cutoff and k-meshes, with no correction. The electrons' responses are plain r²SCAN's. The spectrum is of independent electrons on a finer mesh, with the empty bands raised by HSE06's shift. Tauc's line is fitted where α is 30,000 to 200,000 per cm, and no gap is given where it ends well below the cells' lowest transitions. The index is at 633 nm, from ε∞ in a finite field, with that spectrum's dispersion.", "check_against_measurements": {"summary": "Against measurements on dense films and bulk glasses of oxides and oxynitrides, this method's mean error, and its root-mean-square error in a change, were: density 1% low and 5% (45 cases); Young's modulus 18% low and 21% (29 cases); index 1% high and 3% (34 cases); dielectric constant κ 3% low and 37% (76 cases); Tauc gap 13% low and 23% (31 cases, and 1 with no value). Over amorphous materials of all sorts, they were 1% high and 2% for 50 bond lengths, and 1% high and 13% for 53 coordination numbers. No formation energy or thermal conductivity was compared.", "properties": {"density": {"bar": "met", "least_change_taken_as_resolved": "12%"}, "Young's modulus": {"bar": "missed, with an error in a change of 21% (23% among films), against a bar of 11% and 64% for predicting no change", "least_change_taken_as_resolved": "26%"}, "refractive index": {"bar": "missed, with an error in a change of 4.1% among films, against a bar of 3.5% and 19% for predicting no change", "least_change_taken_as_resolved": "7%"}, "dielectric constant κ": {"bar": "missed, with an error in a change of 37% (45% among films), against a bar of 15% and 90% for predicting no change", "least_change_taken_as_resolved": "57%"}, "Tauc gap": {"bar": "missed, with an error in a change of 23%, against a bar of 9% and 39% for predicting no change", "least_change_taken_as_resolved": "26%"}, "mean bond length": {"bar": "missed, with an error in a change of 2.7% among films, against a bar of 2% and 22% for predicting no change", "least_change_taken_as_resolved": "4%"}, "mean coordination number": {"bar": "missed, with an error in a change of 13% (15% among films), against a bar of 10% and 69% for predicting no change", "least_change_taken_as_resolved": "17%"}}}, "atoms_in_the_cell": {"Hf": 12, "Nb": 4, "O": 68, "Ti": 17}, "density_g_per_cm3": 6.069, "youngs_modulus_gpa": 123.717, "mean_coordination": 5.97, "mean_bond_length_angstrom": 2.009, "formation_energy_ev_per_atom": -3.388, "static_dielectric_constant": 23.71, "refractive_index": 2.261, "tauc_gap_ev": 4.194, "bulk_modulus_gpa": 110.54, "shear_modulus_gpa": 47.096, "electronic_dielectric_constant": 4.867, "hse06_gap_between_levels_at_gamma_ev": 4.32, "failures": [], "structure_from_the_learned_potential": {"cubic_cell_side_angstrom": 10.671, "positions_angstrom": {"Hf": [[0.241, 7.394, 2.65], [8.803, 5.048, 0.338], [0.434, 5.385, 7.746], [9.106, 6.756, 5.341], [9.098, 3.061, 6.733], [5.89, 3.005, 1.72], [0.056, 2.498, 9.814], [3.586, 2.248, 9.686], [4.074, 2.255, 4.466], [3.766, 4.407, 6.782], [7.103, 6.495, 2.678], [5.032, 5.526, 10.566]], "Nb": [[9.856, 3.313, 2.878], [8.034, 9.019, 7.438], [7.239, 0.168, 1.181], [0.722, 8.83, 7.686]], "O": [[8.731, 10.01, 1.899], [4.016, 2.161, 2.357], [8.821, 8.753, 5.605], [3.417, 4.366, 4.573], [4.012, 0.651, 6.637], [4.999, 2.956, 6.182], [8.261, 8.459, 9.217], [2.955, 2.926, 7.921], [9.65, 4.994, 6.34], [8.921, 2.379, 8.702], [6.711, 10.251, 7.377], [5.971, 1.51, 0.342], [3.235, 8.526, 0.542], [3.502, 0.335, 4.018], [6.565, 8.445, 3.815], [7.149, 5.88, 9.69], [0.121, 9.654, 3.906], [9.958, 3.299, 0.913], [3.84, 9.48, 8.438], [5.946, 3.088, 3.769], [0.48, 8.912, 1.395], [8.781, 3.161, 4.529], [9.76, 9.998, 7.382], [7.264, 6.03, 4.686], [0.41, 3.212, 7.725], [5.294, 7.457, 9.448], [1.837, 0.215, 1.838], [0.024, 0.714, 0.283], [0.202, 6.011, 1.143], [0.708, 4.202, 3.507], [9.029, 7.217, 3.319], [5.543, 1.911, 8.619], [8.184, 7.001, 0.939], [5.595, 7.272, 1.261], [6.098, 4.988, 1.602], [2.227, 2.312, 5.451], [4.512, 3.582, 0.167], [1.929, 5.257, 6.369], [8.098, 0.617, 10.234], [4.732, 8.745, 5.608], [4.931, 6.536, 3.614], [10.253, 7.281, 7.387], [5.047, 5.981, 6.437], [7.447, 1.941, 6.313], [7.612, 1.844, 2.338], [0.368, 6.648, 4.663], [8.44, 0.379, 4.426], [1.58, 10.434, 6.749], [1.797, 6.067, 9.102], [1.087, 9.07, 9.437], [6.235, 9.473, 0.041], [3.233, 5.91, 0.747], [5.809, 0.764, 4.848], [1.633, 1.19, 9.183], [7.41, 4.316, 7.446], [4.847, 4.872, 8.589], [7.279, 7.259, 6.935], [5.616, 10.61, 2.324], [10.375, 1.486, 6.073], [8.541, 4.793, 2.369], [10.205, 4.791, 9.536], [2.249, 6.675, 3.07], [10.443, 1.578, 2.943], [7.436, 3.517, 0.009], [3.903, 8.963, 2.919], [1.837, 3.492, 10.425], [3.544, 0.388, 10.668], [2.195, 8.071, 6.859]], "Ti": [[5.712, 7.074, 5.143], [9.821, 10.467, 5.278], [4.463, 9.058, 10.077], [5.337, 9.744, 4.014], [1.58, 5.339, 0.027], [3.599, 0.315, 2.197], [7.036, 7.761, 10.37], [7.221, 2.096, 9.59], [3.414, 9.568, 6.723], [1.515, 1.74, 6.907], [1.851, 5.348, 4.399], [1.586, 10.473, 10.611], [7.339, 1.931, 4.334], [5.729, 1.295, 6.875], [3.839, 7.358, 2.151], [10.531, 10.477, 2.221], [6.465, 5.664, 7.86]]}}, "structure_relaxed_by_dft": {"cubic_cell_side_angstrom": 10.65, "positions_angstrom": {"Hf": [[0.236, 7.416, 2.651], [8.791, 5.05, 0.336], [0.432, 5.371, 7.74], [9.091, 6.735, 5.336], [9.088, 3.046, 6.71], [5.891, 3.005, 1.707], [0.051, 2.494, 9.795], [3.57, 2.238, 9.686], [4.05, 2.298, 4.427], [3.753, 4.407, 6.781], [7.098, 6.475, 2.675], [5.032, 5.519, 10.552]], "Nb": [[9.834, 3.303, 2.868], [8.026, 9.006, 7.436], [7.232, 0.176, 1.177], [0.705, 8.812, 7.66]], "O": [[8.712, 9.972, 1.894], [4.015, 2.152, 2.33], [8.844, 8.735, 5.606], [3.399, 4.37, 4.555], [3.976, 0.632, 6.674], [4.963, 2.943, 6.168], [8.265, 8.449, 9.208], [2.951, 2.942, 7.937], [9.64, 4.97, 6.315], [8.905, 2.381, 8.691], [6.691, 10.234, 7.378], [5.96, 1.501, 0.33], [3.235, 8.499, 0.555], [3.474, 0.36, 4.015], [6.565, 8.422, 3.801], [7.137, 5.865, 9.683], [0.11, 9.58, 3.859], [9.938, 3.294, 0.909], [3.821, 9.397, 8.4], [5.944, 3.091, 3.761], [0.477, 8.909, 1.34], [8.776, 3.141, 4.522], [9.742, 9.992, 7.386], [7.242, 6.014, 4.681], [0.412, 3.214, 7.717], [5.301, 7.451, 9.438], [1.834, 0.211, 1.82], [0.011, 0.719, 0.28], [0.193, 6.016, 1.136], [0.699, 4.216, 3.488], [9.013, 7.192, 3.318], [5.515, 1.923, 8.607], [8.167, 6.992, 0.941], [5.58, 7.26, 1.259], [6.085, 4.982, 1.611], [2.24, 2.324, 5.472], [4.513, 3.583, 0.16], [1.919, 5.241, 6.355], [8.092, 0.623, 10.21], [4.714, 8.724, 5.577], [4.898, 6.524, 3.603], [10.222, 7.251, 7.387], [5.053, 5.962, 6.42], [7.416, 1.95, 6.299], [7.617, 1.851, 2.333], [0.374, 6.657, 4.665], [8.428, 0.366, 4.424], [1.561, 10.398, 6.718], [1.822, 6.022, 9.079], [1.116, 9.034, 9.405], [6.225, 9.464, 0.045], [3.229, 5.893, 0.766], [5.786, 0.769, 4.852], [1.616, 1.181, 9.138], [7.411, 4.308, 7.444], [4.846, 4.885, 8.574], [7.29, 7.242, 6.921], [5.619, 10.613, 2.336], [10.367, 1.469, 6.075], [8.521, 4.779, 2.363], [10.187, 4.775, 9.522], [2.223, 6.694, 3.053], [10.441, 1.562, 2.945], [7.415, 3.512, 0.018], [3.907, 8.962, 2.917], [1.836, 3.474, 10.429], [3.525, 0.356, 10.615], [2.162, 8.043, 6.786]], "Ti": [[5.69, 7.052, 5.121], [9.825, 10.439, 5.251], [4.448, 9.052, 10.054], [5.343, 9.725, 4.003], [1.58, 5.322, 0.042], [3.589, 0.302, 2.207], [7.025, 7.757, 10.354], [7.202, 2.102, 9.557], [3.384, 9.517, 6.686], [1.527, 1.733, 6.928], [1.835, 5.363, 4.395], [1.563, 10.429, 10.593], [7.315, 1.926, 4.335], [5.684, 1.286, 6.86], [3.822, 7.343, 2.142], [10.501, 10.46, 2.197], [6.464, 5.661, 7.847]]}}, "run_times": ["melt and quench on the learned potential PET-MAD-S 1.6 (with VASP's single points, to correct its pressure), 6 runs (100 to 101 atoms): 6,224 to 7,401 s each on 4 vCPUs (AMD EPYC).", "r²SCAN+rVV10 relaxation in VASP, 6 runs (100 to 101 atoms): 482 to 2,370 s each on 16 vCPUs (AMD EPYC, Intel Xeon).", "r²SCAN response to a field in VASP, 4 runs (100 to 101 atoms): 1,368 to 3,143 s each on 16 vCPUs (AMD EPYC, Intel Xeon).", "r²SCAN+rVV10 force constants in VASP, 4 runs (100 to 101 atoms): 667 to 1,943 s each on 16 vCPUs (AMD EPYC, Intel Xeon).", "r²SCAN+rVV10 elastic constants in VASP, 6 runs (100 to 101 atoms): 1,203 to 2,489 s each on 16 vCPUs (AMD EPYC, Intel Xeon).", "HSE06 levels in VASP, 4 runs (100 to 101 atoms): 212 to 459 s each on 16 vCPUs (AMD EPYC, Intel Xeon).", "r²SCAN optical spectrum in VASP, 4 runs (100 to 101 atoms): 584 to 1,548 s each on 16 vCPUs (AMD EPYC, Intel Xeon)."]}